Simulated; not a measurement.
{"formula": "BaIrO3", "space_group": "C2/m", "property": "altermagnetism and spin splitting", "method": {"name": "r²SCAN", "program": "dft", "known_error": "Its classing of a given order agreed with a second analysis for all 137 antiferromagnets in our tests, so it is as sure as the calculated order and structure."}, "notes": ["These values belong to the calculated collinear order, which may well not be the real one, and another order would have others.", "The values leave out spin–orbit coupling.", "The remaining notes are on the crystal's structure and ground state.", "A real form can lie above another if it is made at high pressure or temperature. DFT can also misrank two forms, as r²SCAN puts rutile above anatase, and hcp Co above bcc.", "Without a U, r²SCAN can turn an insulating oxide or halide with moments into a metal.", "r²SCAN can give a metal moments that are too large, or that the real one lacks, and can choose the wrong order."], "caution": "The crystal's structure or ground state is in some doubt; see the notes after the results.", "values": {"is_altermagnet": false, "largest_spin_moment_within_a_sphere_μB": 0.28}, "structure": {"cell": {"a": 10.083, "b": 5.759, "c": 14.894, "beta": 103.37}, "sites": [["Ba", "4i", 0.1339, 0, 0.426], ["Ba", "4i", 0.2708, 0, 0.7488], ["Ba", "4i", 0.3525, 0, 0.0765], ["Ir", "2a", 0, 0, 0], ["Ir", "2d", 0, 0.5, 0.5], ["Ir", "4i", 0.0366, 0, 0.174], ["Ir", "4i", 0.4222, 0, 0.3257], ["O", "4i", 0.1425, 0, 0.9239], ["O", "4i", 0.2146, 0, 0.27], ["O", "4i", 0.3855, 0, 0.596], ["O", "8j", 0.0471, 0.251, 0.7616], ["O", "8j", 0.1023, 0.232, 0.0935], ["O", "8j", 0.1137, 0.2601, 0.5836]], "relaxed_in": "r²SCAN", "starting_structure": "a measured one from the Crystallography Open Database"}, "ground_state": {"method": "r²SCAN", "program": "dft", "energy_above_hull_meV_per_atom": 11, "magnetic_order": "antiferromagnetic", "kind_of_order_is_decided_in_this_method": false}, "notes_on_the_results": {"notes": ["In the calculated order, spins are parallel out to 4.02 Å, and opposed in all of the Ir3–Ir3 pairs at 5.06 Å and in all of the Ir4–Ir4 pairs at 5.07 Å. An element's sites are numbered as they come in the structure. The real crystal's pattern can be another.", "It isn't an altermagnet, since an inversion takes one spin's atoms to the other's, which makes the two spins' bands the same at every k-point. None of the orders that were searched is one.", "The remaining notes are on the crystal's structure and ground state.", "The crystal lies 11 meV per atom above another structure of this formula, one from our own calculations in space group Pnma.", "The magnetic order is undecided, since the lowest states are too close to rank with confidence."]}}